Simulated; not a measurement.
{"formula": "LiMgN", "space_group": "Pnma", "property": "electric field gradients and quadrupole couplings", "method": {"name": "r²SCAN", "program": "dft", "known_error": "In our tests on 74 crystals, 83 quadrupole couplings of various elements lay typically 10% from the measured ones, and within 25% four times in five, though small ones can be far off."}, "notes": ["The gradients are for atoms at rest. Vzz is the tensor's principal value of largest size. A coupling is the size of eQVzz/h, for the isotope's tabulated quadrupole moment Q (Stone, IAEA, INDC(NDS)-0833, 2021).", "The remaining notes are on the crystal's structure and ground state.", "The gap in r²SCAN is typically 20 to 30% too narrow, by our tests."], "structure": {"cell": {"a": 7.13, "b": 3.482, "c": 4.983}, "sites": [["Li", "4c", 0.0968, 0.25, 0.0271], ["Mg", "4c", 0.1437, 0.25, 0.5198], ["N", "4c", 0.3796, 0.25, 0.7691]], "relaxed_in": "r²SCAN", "starting_structure": "a calculated one from the Materials Project"}, "values": {"sites": {"Li": {"Vzz_1e21_V_per_m2": 0.17, "asymmetry": 0.25, "isotope": "7Li", "quadrupole_coupling_size_MHz": 0.164, "highest_NQR_line_MHz": 0.083}, "Mg": {"Vzz_1e21_V_per_m2": -0.98, "asymmetry": 0.6, "isotope": "25Mg", "quadrupole_coupling_size_MHz": 4.73, "highest_NQR_line_MHz": 1.34}, "N": {"Vzz_1e21_V_per_m2": 0.8, "asymmetry": 0.03, "Vzz_axis": "at 68° to its shortest bond (to Mg)", "isotope": "14N", "quadrupole_coupling_size_MHz": 0.395, "highest_NQR_line_MHz": 0.299}}}, "ground_state": {"method": "r²SCAN", "program": "dft", "energy_above_hull_meV_per_atom": 0, "magnetic_order": "none"}, "notes_on_the_results": {"notes": ["Among the atoms of N, Vzz lies along 2 different directions.", "By Löwdin's projections, N's p orbital along the axis of Vzz holds 1.68 electrons, and the two across it 1.69 each on average. These counts move charge from anions to cations, so they compare only between sites with like neighbours, and to about 0.03 electron. In our tests an imbalance of under 0.2 electron followed the gradient poorly."]}, "run_times": {"this_property": ["r²SCAN single point with electric field gradients (12 atoms, 320 k-points): 6 s on 4 vCPUs (AMD EPYC).", "r²SCAN single point (12 atoms, 320 k-points): 14 s on 4 vCPUs (AMD EPYC).", "Together these used 80 vCPU-seconds."]}}